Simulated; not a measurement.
{"formula": "La12Fe6Sn", "space_group": "Im-3", "property": "orbital make-up of the electronic states", "method": {"name": "r²SCAN, with Löwdin's projections of the states", "program": "our DFT code", "known_error": "In our tests on 61 crystals, our DFT code and VASP agreed within 0.05 eV on a centre and 1 point on a share nine times in ten, but another choice of orbitals often changes a share by 10 to 60% of itself, and typically moves a centre by 0.1 eV, or by 0.3 for an early metal's d and 0.7 for a metal's p."}, "notes": ["Our DFT code projects the states on free atoms' orbitals, made orthogonal by Löwdin's method, and our own script averages over energy, so counts and shares are approximate.", "A shell's centre is the mean energy of the middle 80% of its filled states, over all its element's atoms, and its marks are the means around their 10% and 90% points. Its count includes its share of the bonds, so a formally empty shell has one too.", "Energies are from the Fermi level, and states are counted down to −12 eV, or −17 for La 5d, Sn 5s and Sn 5p. A shell may have gaps between its marks, so its centre is a mean and needn't be a level. Weight in a distant band can pull a mark far out, and the centre too.", "Densities of states are of both spins, and are converged to about 5%, except beside narrow peaks and in dips. Those at the Fermi level are averaged over about 0.1 eV, so beside a steep edge they take in its tail.", "The rest of the states lies in shells that aren't named, such as most elements' outer s, or in no orbital, as between the atoms. Most metals' empty p shells aren't projected on, so their neighbours' counts and shares take in part of that weight.", "The d shell of La is wide enough to take in part of the neighbours' states, so its weight in the filled states and at the Fermi level can be too high.", "The f shell of La is empty in the free atom, so its count is mixed in from other states, and its weight in the filled states and at the Fermi level depends much on the projection.", "These states are calculated without spin–orbit coupling, which would split Sn 5p.", "The remaining notes are on the crystal's structure and ground state.", "r²SCAN puts the magnetic metals Cr, Fe and Co too low in energy beside many of their compounds, so one that has been made can seem unstable, most of all where that element is among its competing phases.", "A non-collinear magnetic order, of which none was calculated, may be lower.", "r²SCAN can give a metal moments that are too large, or that the real one lacks, and can choose the wrong order."], "caution": "The crystal's structure or ground state is in some doubt; see the notes after the results.", "structure": {"cell": {"a": 10.318}, "sites": [["La", "24g", 0, 0.1952, 0.3002], ["Fe", "12e", 0.1071, 0, 0.5], ["Sn", "2a", 0, 0, 0]], "relaxed_in": "r²SCAN", "starting_structure": "a guess, made by putting other elements into a known structure and scaling its cell"}, "values": {"filled_shells": {"La 5d": {"electrons_per_atom": 2.3, "centre_eV": -1.43, "lower_mark_eV": -3.0, "upper_mark_eV": -0.3}, "La 4f": {"electrons_per_atom": 0.1, "centre_eV": -1.12, "lower_mark_eV": -2.7, "upper_mark_eV": -0.2}, "Fe 3d": {"electrons_per_atom": 6.8, "centre_eV": -2.22, "lower_mark_eV": -3.5, "upper_mark_eV": -0.7}, "Sn 5s": {"electrons_per_atom": 1.4, "centre_eV": -7.15, "lower_mark_eV": -7.2, "upper_mark_eV": -6.3}, "Sn 5p": {"electrons_per_atom": 3.0, "centre_eV": -1.79, "lower_mark_eV": -2.6, "upper_mark_eV": -0.8}}, "states_at_the_fermi_level_per_eV_per_atom": 0.95, "mean_states_per_eV_per_atom_in_ranges_from_the_fermi_level": {"−1.5 to 0 eV": 1.17, "−0.3 to 0 eV": 0.87, "0 to 0.3 eV": 0.98, "0 to 1.5 eV": 1.52}, "shares_at_the_fermi_level_percent": {"La 5d": 57, "Fe 3d": 21, "La 4f": 6, "Sn 5p": 1, "the rest": 14}, "states_at_the_fermi_level_per_eV_per_atom_of_its_element": {"La 5d": 0.86, "La 4f": 0.093, "Fe 3d": 0.63, "Sn 5s": 0.042, "Sn 5p": 0.24}}, "ground_state": {"method": "r²SCAN", "program": "our DFT code", "energy_above_hull_meV_per_atom": 153, "magnetic_order": "antiferromagnetic"}, "notes_on_the_results": {"notes": ["Within 1.5 eV of the Fermi level the density of states, per eV and atom and averaged over about 0.1 eV, is highest (2.02) at the upper end of that range. Within 1.5 eV of the Fermi level it is lowest (0.80) at −0.30 eV.", "The remaining notes are on the crystal's structure and ground state.", "In its magnetic order, a distortion strains the crystal by up to 0.9% and shifts atoms by up to 0.03 Å, which is averaged out in the structure that is given."]}, "run_times": {"this_property": ["Our DFT code, r²SCAN single point with density of states (38 atoms, 4×4×4 k-mesh, 7×7×7 k-mesh for the density of states, spin-polarised): 19 min on 16 vCPUs (AMD EPYC)."]}}